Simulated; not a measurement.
{"formula": "CaRhGa2", "space_group": "Cmcm", "property": "relaxed structure and formation energy", "method": {"name": "r²SCAN", "program": "dft", "known_error": "On alloys and other crystals with few anions or none in our tests, it missed measured formation enthalpies by 0.05 eV per atom and volumes by 1.5% on average. Its competing phases and elements may have used any of our builds. Put on one zero, their energies agreed within 0.13 meV per atom in nine of ten, but about one magnetic run in fifty ended in another state."}, "notes": ["A learned potential took the relaxation's first steps, and DFT finished it. No distortion of lower symmetry was looked for, except any that an order of spins or orbitals brings, so the crystal may be unstable against one.", "The hull is built from a list of measured and predicted phases of these elements, in the same method. Most of those were relaxed by a learned potential and then loosely by DFT, which in a few left the potential's cell as it was.", "In our tests the cohesive energies of 22 transition metals missed by 0.4 eV per atom on average, and a compound carries its elements' errors in proportion.", "The states at the Fermi level are averaged over about 0.1 eV.", "The formation energy is relative to fcc Ca, fcc Rh and α-Ga."], "structure": {"cell": {"a": 4.171, "b": 10.354, "c": 7.036}, "sites": [["Ca", "4c", 0, 0.0628, 0.25], ["Rh", "4c", 0, 0.7868, 0.25], ["Ga", "8f", 0, 0.3429, 0.0561]], "relaxed_in": "r²SCAN", "before_relaxation": {"source": "a calculated one from the Alexandria database", "space_group": "Cmcm", "cell": {"a": 4.177, "b": 10.305, "c": 7.198}, "sites": [["Ca", "4c", 0, 0.0646, 0.25], ["Rh", "4c", 0, 0.7868, 0.25], ["Ga", "8f", 0, 0.3457, 0.0542]]}}, "values": {"formation_energy_eV_per_atom": -0.691, "energy_above_hull_meV_per_atom": 27, "cohesive_energy_eV_per_atom": 3.99, "band_gap_eV": 0.0, "states_at_fermi_level_per_eV_per_atom": 0.48, "unenhanced_sommerfeld_coefficient_mJ_per_K2_per_mol_of_atoms": 1.12, "density_g_per_cm3": 6.17, "volume_Å3_per_atom": 18.99, "magnetic_order": "none", "dimensions_of_bonding": 3, "is_polar": false, "nearest_neighbours_Å": {"Rh–Ga": 2.54, "Ca–Rh": 2.86}, "neighbours": {"Ca": "3 Rh (1 at 2.86 and 2 at 3.12 Å) and 10 Ga (4 at 3.15, 2 at 3.20 and 4 at 3.38 Å)", "Rh": "6 Ga (2 at 2.54 and 4 at 2.56 Å) and 3 Ca (1 at 2.86 and 2 at 3.12 Å)", "Ga": "3 Rh (1 at 2.54 and 2 at 2.56 Å), 3 Ga (1 at 2.73 and 2 at 2.95 Å) and 5 Ca (2 at 3.15, 1 at 3.20 and 2 at 3.38 Å) [1 more Ga at 3.35 Å]"}, "shortest_distances_of_other_pairs_Å": {"Ca–Ca": 3.75}, "lowest_mixture_of_other_formulas": [{"formula": "Ca2Rh3Ga5", "space_group": "Ibam", "share_of_atoms": 0.625, "formation_energy_eV_per_atom": -0.72, "structure_is_from": "Alexandria"}, {"formula": "Ca2RhGa3", "space_group": "P6_3/mmc", "share_of_atoms": 0.375, "formation_energy_eV_per_atom": -0.681, "structure_is_from": "Alexandria"}], "energy_above_that_mixture_meV_per_atom": 15}, "notes_on_the_results": {"notes": ["The crystal lies 27 meV per atom above another structure of this formula, one from OQMD in space group Pnma. That structure has a formation energy of −0.718 eV per atom and 18.7 Å³ per atom, and is listed with 16 atoms in its primitive cell. On its own mesh of k-points, that structure's gap is zero in r²SCAN.", "No lower state came from starting with parallel or opposed spins."]}, "run_times": {"relaxation_and_ground_state": ["The learned potential PET-MAD, first guess at the structure, which DFT may not use (8 atoms): 14 s on 4 vCPUs (AMD EPYC).", "r²SCAN single point, 7 runs (8 atoms): from 5 s (240 k-points, light settings) to 23 s (240 k-points, spin-polarised, light settings) on 4 vCPUs, summing to 83 s.", "r²SCAN single point, 4 runs (16 atoms, spin-polarised, light settings): from 5 s to 19 s (both of those: 120 k-points) on 16 vCPUs, summing to 50 s.", "r²SCAN relaxation, 2 runs (8 atoms, 6 steps): 10 s (576 k-points) and 11 s (240 k-points) on 16 vCPUs (AMD EPYC).", "r²SCAN single point with band energies (8 atoms, 288 k-points, bands at 244 k-points): 9 s on 16 vCPUs (AMD EPYC).", "Together these used 28 vCPU-minutes."]}}